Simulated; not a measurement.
{"formula": "La2CoGa4Sn2", "space_group": "I4/mmm", "property": "magnetic ground state among collinear orders", "method": {"name": "r²SCAN", "program": "dft", "known_error": "On metals of V to Ni other than oxides and halides in our tests, it told rightly whether a magnet has a net moment or is an antiferromagnet in 82 of 96, made strong magnets' net moments 14% too large on average, and gave moments to 13 of 22 that have no magnetic order. Its competing phases and elements may have used any of our builds. Put on one zero, their energies agreed within 0.13 meV per atom in nine of ten, but about one magnetic run in fifty ended in another state."}, "notes": ["The moments are spins alone, and a site's is that within a sphere whose radius is about 0.4 of its atom's shortest bond.", "The values with spin–orbit coupling rest on a further run, with no atom moved and the spins started along c. All the others leave it out.", "r²SCAN puts the magnetic metals Cr, Fe and Co too low in energy beside many of their compounds, so one that has been made can seem unstable, most of all where that element is among its competing phases.", "Plain r²SCAN's moments in the antiferromagnetic metals that we tested were about right where the measured ones are large, but 1 to 2 μB too high where those are about 2 μB or less. Plain r²SCAN also gives moments, small or large, to many metals that have no magnetic order."], "caution": "Some of these results are doubtful; see the notes after them.", "structure": {"cell": {"a": 6.515, "c": 9.132}, "sites": [["La", "4d", 0, 0.5, 0.25], ["Co", "2a", 0, 0, 0], ["Ga", "8h", 0.2715, 0.2715, 0], ["Sn", "4e", 0, 0, 0.2839]], "relaxed_in": "r²SCAN", "starting_structure": "a calculated one from the Alexandria database"}, "values": {"magnetic_order": "antiferromagnetic", "kind_of_order_is_decided_in_this_method": true, "net_moment_μB_per_formula_unit": 0.0, "site_moments_μB": {"Co": [1.21, -1.21]}, "with_spin_orbit": {"sizes_of_spin_moments_μB": {"Co": 1.23}}, "without_it_on_the_same_k_points": {"sizes_of_spin_moments_μB": {"Co": 1.24}}, "list_of_orders": [{"order": "the ground state's order (spins opposed in half of the Co–Co pairs at 6.47 Å and all at 6.49 Å)", "energy_meV_per_magnetic_atom": -19.7}, {"order": "spins opposed in all of the Co–Co pairs at 6.47 Å and none at 6.49 Å (0.9 μB on Co)", "energy_meV_per_magnetic_atom": -15.1}, {"order": "spins opposed in half of the Co–Co pairs at 6.47 Å and 3/4 at 6.49 Å (0.8 μB on Co)", "energy_meV_per_magnetic_atom": -4.8}, {"order": "no moments", "energy_meV_per_magnetic_atom": 0}]}, "ground_state": {"method": "r²SCAN", "program": "dft", "energy_above_hull_meV_per_atom": 113}, "notes_on_the_results": {"notes": ["By their coarse meshes of k-points, the list's energies can be several meV off.", "Spins are opposed in half of the Co–Co pairs at 6.49 Å and in all at 6.52 Å. The spins form alternating (110) layers, 4.6 Å apart. Only some starts reach its moments, and DFT often gives such a metal moments that the real one lacks, so this one's may not be real.", "This is the lowest state found from eight collinear starts. The list's distances and energies, per Co, are from rougher runs with fewer k-points, on the structure relaxed from parallel spins. With the two compared states relaxed and with the full k-points, this state lies 32 meV per Co below the state without moments. The list leaves out further states, from 0.0 up."]}}